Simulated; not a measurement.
{"formula": "LiBaLaTe3", "space_group": "Cmcm", "property": "phonon spectrum", "method": {"name": "harmonic phonons by finite displacements in r²SCAN+rVV10", "program": "Our DFT code for the forces and phonopy 4.13 for the interpolation, with our own scripts for the force constants and sums", "known_error": "In our tests of r²SCAN, 11 of 136 crystals with a measured structure had an imaginary mode, and in 7 crystals whose lowest mode was at 20i to 73i cm⁻¹, VASP's lay within 9 cm⁻¹ of it."}, "notes": ["The force constants are from frozen waves at 6 distinct wavevectors, on a superlattice that is at least 9 Å across.", "The LO–TO splitting is from Born charges and ε∞ found by perturbation theory in our DFT code with r²SCAN.", "The optical frequencies at Γ are without the shift of the longitudinal modes.", "The zone's boundary is listed only where a wave doubles the cell.", "The dispersion's lines are in the reciprocal axes of the conventional cell, and run from Γ up to the wave that doubles the primitive cell. A point with * is interpolated, which is least sure for the lowest branches, and can make a real mode imaginary. At ζ = 0 the longitudinal modes have their shift for that direction. On a superlattice under 10 Å across, a low mode with * can be off by half or more, as one was in our test of HfVGe.", "A negative frequency is an imaginary one.", "Wavevectors q are in the reciprocal axes of the conventional cell. After ≡ comes the shortest equivalent one.", "The values leave out spin–orbit coupling.", "The remaining notes are on the crystal's structure and ground state.", "The gap in r²SCAN+rVV10 is typically 20 to 30% too narrow, by our tests.", "With spin–orbit coupling a gap in r²SCAN+rVV10 is usually too narrow, so it needn't be nearer the real one than the gap without."], "caution": "Some of these results are doubtful; see the notes after them.", "structure": {"cell": {"a": 4.649, "b": 14.921, "c": 11.92}, "sites": [["Li", "4c", 0, 0.4727, 0.25], ["Ba", "4c", 0, 0.7502, 0.25], ["La", "4a", 0, 0, 0], ["Te", "4c", 0, 0.0765, 0.25], ["Te", "8f", 0, 0.3597, 0.0663]], "relaxed_in": "r²SCAN+rVV10", "starting_structure": "a calculated one from the Alexandria database"}, "values": {"has_imaginary_modes": true, "most_imaginary_frequency_cm-1": -16, "most_imaginary_at": "q = (1, 0, 0) ≡ (0, 1, 0)", "highest_frequency_cm-1": 335, "optical_frequencies_at_gamma_cm-1": [30, 44, 47, 51, 53, 69, 70, 71, 74, 79, 81, 81, 87, 89, 94, 100, 101, 103, 106, 108, 110, 114, 123, 128, 131, 139, 146, 304, 304, 312, 321, 328, 334], "highest_longitudinal_frequency_at_gamma_cm-1": 335, "frequencies_at_zone_boundary_cm-1": {"q = (1, 0, 0) ≡ (0, 1, 0)": [-16, 30, 40, 44, 44, 50, 51, 54, 55, 56, 61, 77, 77, 80, 80, 82, 91, 91, 101, 104, 106, 107, 109, 111, 128, 129, 132, 135, 139, 149, 304, 304, 313, 325, 330, 331], "q = (0, 0, 1/2)": [13, 13, 27, 27, 40, 40, 64, 64, 68, 68, 73, 73, 82, 82, 88, 88, 89, 89, 97, 97, 103, 103, 109, 109, 112, 112, 133, 133, 160, 160, 304, 304, 316, 316, 335, 335], "q = (1, 0, 1/2) ≡ (0, 1, 1/2)": [25, 25, 43, 43, 45, 45, 56, 56, 56, 56, 68, 68, 81, 81, 84, 84, 93, 93, 98, 98, 104, 104, 110, 110, 114, 114, 141, 141, 150, 150, 304, 304, 318, 318, 331, 331], "q = (1/2, 1/2, 0)": [43, 46, 48, 49, 58, 60, 63, 66, 66, 69, 70, 73, 80, 81, 82, 93, 93, 103, 104, 104, 106, 108, 113, 114, 118, 123, 127, 129, 138, 140, 304, 304, 317, 322, 329, 335], "q = (1/2, 1/2, 1/2)": [44, 44, 53, 53, 56, 56, 66, 66, 70, 70, 74, 74, 80, 80, 88, 88, 94, 94, 104, 104, 106, 106, 112, 112, 115, 115, 135, 135, 141, 141, 304, 304, 320, 320, 332, 332]}, "dispersion_cm-1": {"(ζ, 0, 0)": {"ζ = 0": [0, 0, 0, 30, 44, 47, 51, 53, 69, 70, 71, 74, 79, 81, 81, 87, 89, 94, 100, 101, 103, 106, 108, 114, 123, 128, 131, 139, 146, 156, 304, 312, 312, 321, 328, 334], "ζ = 1/2*": [42, 46, 48, 51, 58, 59, 60, 66, 66, 68, 73, 74, 75, 81, 86, 93, 95, 101, 104, 105, 106, 107, 113, 114, 117, 123, 126, 130, 138, 140, 304, 304, 317, 322, 329, 335], "ζ = 1": [-16, 30, 40, 44, 44, 50, 51, 54, 55, 56, 61, 77, 77, 80, 80, 82, 91, 91, 101, 104, 106, 107, 109, 111, 128, 129, 132, 135, 139, 149, 304, 304, 313, 325, 330, 331]}, "(0, ζ, 0)": {"ζ = 0": [0, 0, 0, 30, 44, 47, 51, 53, 69, 71, 72, 74, 79, 81, 85, 87, 89, 94, 100, 103, 106, 108, 110, 110, 114, 128, 131, 134, 139, 155, 304, 304, 312, 326, 328, 334], "ζ = 1/2*": [-3, 25, 28, 32, 44, 47, 49, 53, 64, 64, 66, 74, 78, 81, 84, 87, 90, 93, 100, 104, 105, 106, 108, 110, 123, 129, 133, 133, 139, 152, 304, 304, 312, 325, 329, 333], "ζ = 1": [-16, 30, 40, 44, 44, 50, 51, 54, 55, 56, 61, 77, 77, 80, 80, 82, 91, 91, 101, 104, 106, 107, 109, 111, 128, 129, 132, 135, 139, 149, 304, 304, 313, 325, 330, 331]}, "(0, 0, ζ)": {"ζ = 0": [0, 0, 0, 31, 44, 47, 51, 53, 69, 70, 71, 79, 81, 81, 84, 87, 89, 94, 100, 101, 103, 106, 108, 110, 114, 123, 130, 131, 146, 169, 304, 304, 312, 321, 334, 335], "ζ = 1/4*": [4, 14, 19, 29, 39, 44, 58, 59, 68, 71, 72, 75, 80, 83, 85, 87, 88, 95, 99, 99, 103, 103, 108, 110, 113, 115, 131, 134, 152, 166, 304, 304, 313, 320, 334, 335], "ζ = 1/2": [13, 13, 27, 27, 40, 40, 64, 64, 68, 68, 73, 73, 82, 82, 88, 88, 89, 89, 97, 97, 103, 103, 109, 109, 112, 112, 133, 133, 160, 160, 304, 304, 316, 316, 335, 335]}}, "density_of_states": {"bin_width_cm-1": 20, "percent_of_modes": [1, 5, 14, 17, 17, 17, 9, 4, 0, 0, 0, 0, 0, 0, 0, 10, 6], "percent_imaginary": 0.1}, "mean_frequency_cm-1": null, "zero_point_energy_meV_per_atom": null, "vibrational_entropy_J_per_K_mol_atoms": null, "isochoric_heat_capacity_J_per_K_mol_atoms": null}, "ground_state": {"method": "r²SCAN+rVV10", "program": "our DFT code", "energy_above_hull_meV_per_atom": 0, "magnetic_order": "none"}, "notes_on_the_results": {"notes": ["There are imaginary modes at 1 of the 6 wavevectors that were calculated. The lowest calculated mode is 16i cm⁻¹ at the zone-boundary point q = (1, 0, 0) ≡ (0, 1, 0). It has 47% of its kinetic energy on Te, 34% on Ba and 19% on La, and moves the atoms mostly along c. Ba moves furthest. So the crystal would probably distort at 0 K, unless zero-point motion prevents it. Heat can make such a structure stable, which harmonic phonons can't show.", "The sums over the modes don't count as values, since they need every mode to be real. With every imaginary mode taken as a real one of the same size, the sums over the zone give a mean frequency of 125 cm⁻¹, a zero-point energy of 23.3 meV per atom, and at 298 K an entropy of 43.5 and a heat capacity of 23.9 J/(K·mol of atoms). The lowest gap in the spectrum runs from 169 to 303 cm⁻¹."]}, "run_times": {"this_property": ["Our DFT code, r²SCAN+rVV10 single point, 57 runs: from 19 s (12 atoms, 64 k-points) to 74 s (24 atoms, 32 k-points) on 16 vCPUs, summing to 37 min.", "Our DFT code, r²SCAN DFPT permittivity and Born charges with their ground state (12 atoms, 48 k-points, further k-points of its own for the field's response): 76 s on 16 vCPUs (Intel Xeon).", "phonopy, phonon spectrum and thermal properties from given force constants (12 atoms): 5 s on 4 vCPUs (Intel Xeon).", "phonopy, phonon density of states from given force constants (12 atoms): 2 s on 4 vCPUs (Intel Xeon).", "phonopy, phonon dispersion from given force constants (12 atoms): 1 s on 4 vCPUs (Intel Xeon).", "Together these used 10 vCPU-hours."]}}